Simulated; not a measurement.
{"material": "amorphous As₂₃Sb₂₃Se₅₄", "nominal_atomic_percent": {"As": 23.0, "Sb": 23.0, "Se": 54.0}, "how_its_cells_were_made": "A learned potential (a NEP) cooled 6 melts of about 100 atoms (starting temperature 1200 K) at 0.7 K/ps, under 0.3 GPa, and another, PET-MAD, annealed them. VASP, in r²SCAN+rVV10 without spin, then relaxed each glass's atoms and volume at 0 K. The melts were cooled under a load, which was chosen to bring six trial glasses near their measured densities. So fast a quench leaves more disorder than a real glass has, and the composition may really crystallise or unmix.", "cell": "Number 5 of 6. One cell's values scatter about the glass's.", "atoms_in_the_cell": {"As": 23, "Sb": 23, "Se": 54}, "structure": {"method": "A learned potential's quench, last relaxed in r²SCAN+rVV10 by our DFT code.", "cubic_cell_side_angstrom": 14.294, "positions_angstrom": {"As": [[10.06, 6.36, 12.48], [3.63, 5.36, 11.11], [1.38, 9.95, 14.05], [5.34, 0.79, 3.24], [13.52, 1.64, 9.31], [4.31, 4.28, 7.86], [6.63, 11.25, 4.2], [5.35, 1.38, 14.01], [8.05, 6.24, 13.9], [7.61, 0.23, 4.12], [2.04, 5.07, 7.22], [1.39, 8.09, 5.57], [9.37, 6.58, 1.67], [1.99, 2.25, 2.32], [2.86, 11.21, 1.28], [4.42, 1.87, 8.71], [2.34, 10.23, 7.8], [10.63, 11.96, 13.27], [10.15, 10.73, 11.13], [11.14, 8.32, 13.59], [3.17, 1.51, 10.87], [1.0, 8.56, 3.13], [3.35, 11.93, 9.38]], "Sb": [[8.36, 6.98, 9.08], [13.06, 10.93, 3.32], [10.64, 2.27, 6.48], [1.35, 2.77, 5.94], [7.79, 0.78, 11.06], [7.39, 3.03, 6.29], [1.09, 8.81, 10.89], [5.7, 9.18, 7.04], [9.62, 12.97, 8.05], [6.04, 8.87, 1.53], [8.98, 7.53, 5.11], [8.91, 0.61, 0.79], [5.21, 8.57, 11.24], [0.06, 4.55, 11.41], [11.5, 5.91, 7.73], [13.15, 6.86, 3.13], [11.44, 14.12, 11.93], [12.08, 0.43, 3.03], [11.8, 4.76, 13.8], [13.68, 13.05, 6.42], [3.32, 13.85, 6.36], [14.29, 13.81, 0.38], [1.98, 5.47, 0.77]], "Se": [[4.89, 9.63, 4.16], [10.36, 1.11, 8.79], [8.42, 12.99, 13.36], [1.35, 2.88, 9.63], [2.13, 10.97, 12.01], [0.15, 9.94, 8.7], [8.0, 10.37, 2.41], [4.99, 12.29, 7.6], [7.14, 0.44, 6.48], [10.96, 14.28, 5.39], [3.04, 6.32, 5.42], [13.91, 6.34, 9.79], [3.24, 8.03, 9.5], [0.51, 3.69, 3.71], [14.01, 13.94, 12.08], [7.57, 6.23, 3.21], [11.53, 11.88, 9.52], [11.48, 8.86, 3.01], [11.96, 9.16, 11.47], [10.46, 4.41, 1.68], [3.74, 3.87, 1.79], [2.56, 13.46, 0.37], [7.67, 8.6, 13.55], [12.35, 10.94, 5.92], [0.67, 2.35, 0.38], [11.14, 1.44, 14.0], [11.05, 12.43, 2.43], [2.89, 7.54, 2.09], [4.07, 13.17, 3.9], [7.48, 2.51, 13.92], [12.26, 3.06, 10.73], [7.7, 12.82, 9.79], [13.64, 6.83, 5.76], [0.06, 13.89, 3.97], [1.7, 11.74, 5.89], [6.62, 2.59, 9.35], [8.26, 2.52, 3.79], [4.89, 3.49, 5.64], [13.66, 11.09, 0.34], [13.16, 7.04, 14.15], [3.1, 6.76, 13.05], [10.53, 5.42, 5.25], [10.34, 8.28, 7.9], [13.23, 3.02, 7.2], [3.82, 3.35, 12.38], [9.54, 4.63, 8.97], [7.81, 10.45, 6.26], [5.45, 14.27, 11.98], [4.84, 10.67, 0.03], [5.97, 6.05, 10.94], [7.01, 6.67, 6.79], [1.89, 13.74, 9.0], [6.81, 9.63, 9.46], [5.95, 13.86, 1.24]]}}, "density": {"method": "The volume that VASP's r²SCAN+rVV10 gave after the learned potential's quench.", "known_error": "It was about 4% under the measured density in 32 chalcogenide glasses and films.", "g_per_cm3": 5.0}, "thermal_conductivity": {"method": "Calculated by the harmonic theory of Allen and Feldman, in r²SCAN+rVV10 without spin, by our plane-wave PAW DFT code. That relaxed the cell's atoms again at its volume, to 0.003 eV/Å, and found its force constants by perturbation theory, at 300 eV and Γ. They were interpolated to 4×4×4 wavevectors, with the long-ranged forces of the Born charges. A mode's diffusivity sums its couplings to the others by the heat flux, and we gave that sum's delta function a Gaussian's standard deviation of 0.35 meV, which is four spacings of the lower half of the modes. The modes have Bose–Einstein statistics, and the structure is frozen at every temperature. Anharmonicity, the long free paths of sound waves, any electrons' heat and a film's interfaces are left out.", "known_error": "It usually reads low, and it failed its check on changes. For about 35 chalcogenide glasses and films at room temperature, it gave a median of about 0.75 of the measured value, and 0.6 to 1.15 for eight in ten. Most bulk selenides read about 0.7, as did Ge₂Sb₂Te₅, the best-measured film, while one laboratory's films and two Te-rich glasses mostly read high. It followed the changes among bulk Ge–Ga–Se glasses, but among like tellurides it did worse than assuming none. Other temperatures are unchecked, and many such glasses soften or crystallise below 600 K.", "cautions": ["Some of these results are doubtful; see the notes after them."], "at_300_k_w_per_m_k": 0.17, "along_x_y_and_z_at_300_k_w_per_m_k": [0.155, 0.149, 0.205], "by_temperature_w_per_m_k": {"100 K": 0.154, "150 K": 0.163, "200 K": 0.167, "250 K": 0.168, "300 K": 0.17, "400 K": 0.171, "500 K": 0.171, "600 K": 0.171}, "notes_on_the_results": {"cautions": ["In this cell, some interpolated modes away from Γ are imaginary, and are left out."]}}, "dielectric_response": {"method": "Perturbation theory in r²SCAN+rVV10 by our DFT code, on one shifted k-point, with the ions' part from the harmonic modes at Γ. One soft mode can dominate that part in a cell.", "known_error": "These weren't checked against measurements, and defect levels in a quenched cell's gap can inflate them. In 99 chalcogenide cells the electronic constant was a median 6% above that of a method in VASP, and the static one 9%. In this cell, the program warned that the k-points may be too few for this response.", "electronic_dielectric_constant": 11.0, "static_dielectric_constant": 23.5, "mean_born_charges_e": {"As": 1.27, "Sb": 3.12, "Se": -1.87}}, "run_times": ["r²SCAN+rVV10 relaxation, perturbation theory with a field and Allen–Feldman sums in our DFT code (100 atoms): 1,267 s on 16 vCPUs (AMD EPYC)."]}